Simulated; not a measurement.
{"formula": "BaAg2SnTe3Se", "space_group": "P1", "property": "band gap", "method": {"name": "HSE06, without phonons or spin–orbit coupling, but for the values that name the coupling", "program": "dft", "known_error": "In our tests on 80 compounds of Cu or Ag, HSE06 missed the measured gap by 0.35 eV on average, and was usually too narrow."}, "notes": ["The change that spin–orbit coupling makes to the gap is from HSE06 made self-consistent with it.", "Coordinates of k are in the reciprocal axes of the conventional cell."], "caution": "The crystal's structure or ground state is in some doubt; see the notes after the results.", "structure": {"cell": {"a": 6.913, "b": 6.9, "c": 6.987, "alpha": 109.08, "beta": 115.9, "gamma": 102.51}, "sites": [["Ag", "1a", 0, 0, 0], ["Ag", "1a", 0.3768, 0.4158, 0.1493], ["Ba", "1a", 0.1834, 0.7509, 0.5073], ["Sn", "1a", 0.7131, 0.2148, 0.5096], ["Te", "1a", 0.1007, 0.5967, 0.916], ["Te", "1a", 0.3176, 0.267, 0.4892], ["Te", "1a", 0.6687, 0.2114, 0.0964], ["Se", "1a", 0.7298, 0.8581, 0.5378]], "relaxed_in": "r²SCAN+rVV10", "starting_structure": "a calculated one from the Open Quantum Materials Database"}, "values": {"band_gap_eV": 0.66, "gap_type": "direct", "valence_top_at": "zone-boundary point k = (0.5, 0.5, −0.5)", "conduction_bottom_at": "zone-boundary point k = (0.5, 0.5, −0.5)", "least_direct_gap_eV": 0.66, "band_gap_with_spin_orbit_eV": 0.68, "least_direct_gap_with_spin_orbit_eV": 0.68}, "ground_state": {"method": "r²SCAN+rVV10", "program": "dft", "energy_above_hull_meV_per_atom": 40, "band_gap_eV": 0.23, "band_gap_with_spin_orbit_eV": 0.26, "magnetic_order": "none"}, "notes_on_the_results": {"notes": ["The coupling changes the ground state's gap, and its direct gaps on average, by so little that the bands are taken not to be inverted by it.", "The remaining notes are on the crystal's structure and ground state.", "The crystal's relaxation moved far from the starting structure."]}, "run_times": {"this_property": ["HSE06 single point with band energies, 6 runs (8 atoms): from 26 s (3×3×3 k-mesh, bands at 3 k-points) to 59 s (4×4×4 k-mesh, bands at 7 k-points) on 16 vCPUs (AMD EPYC), summing to 4.5 min.", "HSE06 single point, 3 runs (8 atoms): from 59 s (3×3×3 k-mesh) to 4.8 min (4×4×4 k-mesh) on 16 vCPUs (AMD EPYC), summing to 8.8 min.", "HSE06+SOC single point with band energies, 5 runs (8 atoms, 48 k-points): from 4.0 min (bands at 2 k-points) to 8.0 min (bands at 15 k-points) on 32 vCPUs (AMD EPYC), summing to 31 min.", "Together these used 20 vCPU-hours."]}}